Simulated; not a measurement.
{"formula": "CeNiSi2", "space_group": "Cmcm", "property": "relaxed structure and formation energy", "method": {"name": "r²SCAN", "program": "dft", "known_error": "On alloys and other crystals with few anions or none in our tests, it missed measured formation enthalpies by 0.05 eV per atom and volumes by 1.5% on average."}, "notes": ["A learned potential took the relaxation's first steps, and DFT finished it. No distortion of lower symmetry was looked for, except any that an order of spins or orbitals brings, so the crystal may be unstable against one.", "The hull is built from a list of measured and predicted phases of these elements, in the same method. Most of those were relaxed by a learned potential and then loosely by DFT, which in a few left the potential's cell as it was.", "In our tests the cohesive energies of 22 transition metals missed by 0.4 eV per atom on average, and a compound carries its elements' errors in proportion.", "The states at the Fermi level are averaged over about 0.1 eV.", "A label such as Si1 counts that element's sites, in the structure's order.", "The formation energy is relative to fcc Ce, ferromagnetic fcc Ni and diamond Si.", "Our list of phases has no other structure of this formula, so none was compared.", "r²SCAN leaves the 4f electron of trivalent Ce at the Fermi level, which can make an insulator a metal. A partly filled 4f shell has several states in r²SCAN, and a calculation can end in one that is up to 0.1 eV per atom above the lowest.", "r²SCAN can give a metal moments that are too large, or that the real one lacks, and can choose the wrong order.", "The moment on Ce is the spin alone, without the orbital moment, which opposes the spin and is usually larger."], "structure": {"cell": {"a": 4.113, "b": 16.313, "c": 4.036}, "sites": [["Ce", "4c", 0, 0.1067, 0.25], ["Ni", "4c", 0, 0.3189, 0.25], ["Si", "4c", 0, 0.4597, 0.25], ["Si", "4c", 0, 0.7506, 0.25]], "relaxed_in": "r²SCAN", "before_relaxation": {"source": "a calculated one from the Materials Project", "space_group": "Cmcm", "cell": {"a": 4.109, "b": 16.306, "c": 4.034}, "sites": [["Ce", "4c", 0, 0.1066, 0.25], ["Ni", "4c", 0, 0.3191, 0.25], ["Si", "4c", 0, 0.4598, 0.25], ["Si", "4c", 0, 0.7506, 0.25]]}}, "values": {"formation_energy_eV_per_atom": -0.845, "energy_above_hull_meV_per_atom": 0, "cohesive_energy_eV_per_atom": 5.34, "band_gap_eV": 0.0, "states_at_fermi_level_per_eV_per_atom": 0.94, "unenhanced_sommerfeld_coefficient_mJ_per_K2_per_mol_of_atoms": 2.22, "density_g_per_cm3": 6.25, "volume_Å3_per_atom": 16.92, "magnetic_order": "antiferromagnetic", "kind_of_order_is_decided_in_this_method": true, "net_moment_μB_per_formula_unit": 0.0, "dimensions_of_bonding": 3, "is_polar": false, "nearest_neighbours_Å": {"Ni–Si": 2.3, "Ce–Si": 3.08}, "neighbours": {"Ce": "10 Si (6 at 3.08, 2 at 3.12 and 2 at 3.16 Å) and 4 Ni at 3.13 Å", "Ni": "5 Si (1 at 2.30, 2 at 2.32 and 2 at 2.34 Å) and 4 Ce at 3.13 Å", "Si1": "1 Ni at 2.30 Å, 2 Si at 2.41 Å and 6 Ce (4 at 3.08 and 2 at 3.16 Å)", "Si2": "4 Ni (2 at 2.32 and 2 at 2.34 Å), 4 Si at 2.88 Å and 4 Ce (2 at 3.08 and 2 at 3.12 Å)"}, "shortest_distances_of_other_pairs_Å": {"Ni–Ni": 3.66}, "lowest_mixture_of_other_formulas": [{"formula": "Ce2Ni3Si5", "space_group": "Ibam", "share_of_atoms": 0.625, "formation_energy_eV_per_atom": -0.781, "structure_is_from": "the Materials Project"}, {"formula": "Ce2NiSi3", "space_group": "P6/mmm", "share_of_atoms": 0.375, "formation_energy_eV_per_atom": -0.844, "structure_is_by_analogy": true}], "energy_above_that_mixture_meV_per_atom": -40}, "measured": ["The measured Sommerfeld coefficient is about 57 mJ/K² per mole of formula units, after subtracting the heat capacity of LaNiSi₂, from the specific heat, on a single crystal (Hong et al., arXiv:cond-mat/0207240, 2002).", "Measured: Sommerfeld coefficient 14.2 mJ/(K² mol of atoms) (roughly, after subtracting the heat capacity of LaNiSi₂, from the specific heat, on a single crystal).", "Measured: density 6.12 g/cm³ (CeNiSi2 type, X-ray density, X-ray diffraction)."], "notes_on_the_results": {"notes": ["The relaxed crystal is itself among the listed phases, one from the Materials Project, and the Materials Project or the COD lists a sample in its space group."]}, "run_times": {"relaxation_and_ground_state": ["r²SCAN single point, 5 runs (8 atoms): from 22 s (280 k-points, light settings) to 1.9 min (280 k-points, spin-polarised, light settings) on 4 vCPUs, summing to 5.1 min.", "r²SCAN single point, 10 runs (spin-polarised): from 17 s (16 atoms, 144 k-points, light settings) to 6.1 min (16 atoms, 336 k-points) on 16 vCPUs, summing to 15 min.", "r²SCAN relaxation, 2 runs (spin-polarised, 6 steps): 50 s (8 atoms, 270 k-points) and 92 s (16 atoms, 150 k-points) on 16 vCPUs (AMD EPYC).", "r²SCAN single point with band energies (16 atoms, 336 k-points, bands at 258 k-points, spin-polarised): 3.5 min on 16 vCPUs (AMD EPYC).", "Together these used 6.0 vCPU-hours."]}}